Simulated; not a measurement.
{"material": "amorphous SiO₂/largely crystalline HfO₂ with an oxide layer of 75% Y and 25% Li", "family": "dipole layers between amorphous silica and largely crystalline hafnia", "design": {"dopant": "Li", "codopant": "Y", "share": 75}, "added_cations_1e14_per_cm2": {"Li": 1.81, "Y": 5.44}, "method": "Learned potentials made this structure. NEP89 quenched the two films, and PET-MAD relaxed them, and then, with every mass set to 25 u, melted the middle of the stack at 5000 K, held it at 3200 K for 4.5 ps, cooled it to 1400 K in 9 ps and then to 100 K, and relaxed it. r²SCAN at 500 eV (PAW, Γ point, dipole correction) then relaxed it for up to 12 steps, towards 0.12 eV/Å. Atoms tagged 0 stayed where the potentials put them, and those tagged 2 moved as one body. The undoped stacks' and crystalline oxides' values were calculated beforehand in the DFT code, with the same PAW files. A threshold shift is the vacuum step of a blank, which is the same stack with a layer of HfO₂, less this stack's.", "check_against_measurements": "This method missed its check: for six elements, differences between mean shifts were 0.32 V off, where 0.25 was allowed and predicting no change gives 0.44. That supports a large change's direction, and not its size. The other quantities are unchecked. No measured shift was compared for Li. Measured with Y alone, in other stacks: −0.14 V for 0.1 nm of its oxide, and −0.22 V for 0.7 nm (Zheng et al., IEEE Transactions on Electron Devices, 2022).", "limits": "There is no silicon channel, gate metal or fixed charge, and the layer was put at the interface by hand. The potentials have no explicit long-range electrostatics. PET-MAD's energies favour large dipoles more than r²SCAN's do, so it probably exaggerates differences between layers. The slab's free faces can set its gap. The melt's height is fixed by an assumed volume for each oxide, which the added thickness mostly repeats.", "note": "This is one small glass. Its step scatters from glass to glass by 0.6 to 1.2 V, depending on the layer, so only the mean of many is a prediction. A state's shares are as the DFT code divides it among the atoms, and another division would give other shares.", "zero_of_the_shifts": "The blank only adds HfO₂ to HfO₂, which should shift nothing, yet its vacuum step lies 0.26 ± 0.05 V from that of the stack with no layer, for an unknown cause. So the zero of these shifts is unsure by about that much, and those from the blank were mostly more negative than the measured ones.", "threshold_shift_of_all_cells_V": {"mean": -0.529, "standard_error": 0.073, "cells": 128, "mean_from_the_stack_with_no_layer": -0.265}, "r2SCAN": {"vacuum_step_hafnia_less_silica_eV": -0.509, "slab_gap_eV": 4.129, "highest_filled_state_shares": {"O": 0.95, "Si": 0.0, "Hf": 0.05, "Y": 0.0, "Li": 0.0}, "lowest_empty_state_shares": {"O": 0.55, "Si": 0.04, "Hf": 0.31, "Y": 0.08, "Li": 0.01}, "threshold_shift_V": -1.05, "largest_force_left_eV_per_angstrom": 0.652, "dopants": {"Li": {"effective_coordination_number": 2.95, "oxygen_bond_angstrom": 1.935, "share_of_its_oxygens_on_Si": 0.5, "share_of_its_oxygens_on_Hf": 0.67}, "Y": {"effective_coordination_number": 5.01, "oxygen_bond_angstrom": 2.265, "share_of_its_oxygens_on_Si": 0.68, "share_of_its_oxygens_on_Hf": 0.48}}, "Si_O_Si_bridges": 38, "oxygens_on_one_Si": 20, "O_O_bonds": 0}, "structure_from_the_learned_potentials": {"cell_angstrom": [10.5, 10.5, 29.0], "elements": "O O Si O O O O Si Si O O Si O O O Si O O Si Si Si O O Si O O O Si O O Si Si O O O O O Si Si O O O Si Si O O Si O O Si O O O O O O O O O Si O Si Si O O O O Si Si O O Si O Hf O Hf O Hf Hf O O Hf Hf O O O O Hf O O O O O O O Hf O Hf O Hf O Hf O O Hf O O Hf O O O Hf O Hf O O O O O Hf O O O Hf O O O O Hf Hf O Hf Hf Hf O O O Hf O O O O O Hf Y Y Y Y O O O Y Li Li O O O O O O Y O", "tags": "011101000101001110010010000011001100010010101110111010100001101011110111112211121121222211222112111112122111222222221111121112121221121222211222111111111111111111", "positions_angstrom": [[2.293, 9.936, 7.27], [7.986, 0.496, 9.953], [3.499, 8.287, 14.738], [2.722, 5.357, 10.851], [10.026, 10.475, 7.475], [4.207, 4.691, 12.944], [7.614, 9.796, 6.166], [3.198, 8.731, 6.675], [0.568, 2.601, 8.743], [6.862, 8.285, 12.491], [9.346, 1.275, 5.378], [0.758, 10.158, 12.57], [1.461, 1.271, 8.751], [9.196, 4.045, 5.51], [5.522, 0.532, 10.868], [6.131, 6.528, 9.815], [4.114, 9.557, 13.777], [6.15, 9.936, 8.322], [1.002, 10.329, 8.169], [7.859, 2.199, 13.609], [3.392, 6.002, 7.552], [3.493, 7.612, 7.828], [0.43, 9.811, 14.165], [0.441, 7.893, 5.875], [5.853, 1.203, 6.36], [0.282, 7.858, 7.517], [1.754, 5.787, 7.618], [6.083, 5.442, 6.817], [7.604, 6.551, 10.465], [2.034, 0.573, 12.685], [0.398, 6.431, 8.327], [9.341, 2.633, 6.299], [5.363, 5.434, 10.82], [3.788, 2.994, 10.552], [2.081, 8.043, 5.603], [0.166, 2.857, 7.201], [4.703, 9.292, 6.194], [2.982, 4.131, 9.784], [6.062, 10.117, 6.705], [10.09, 9.16, 5.294], [3.765, 2.443, 13.872], [6.029, 2.026, 8.821], [3.29, 3.982, 14.134], [9.2, 10.286, 6.07], [0.686, 9.437, 9.499], [1.467, 3.786, 9.323], [0.17, 8.328, 10.53], [9.614, 5.577, 7.731], [9.195, 8.344, 11.172], [4.036, 5.771, 11.709], [9.854, 2.321, 9.824], [6.267, 6.156, 8.26], [1.739, 4.47, 14.122], [4.55, 5.86, 6.35], [1.085, 8.668, 11.866], [10.116, 6.56, 5.363], [7.469, 5.895, 6.044], [5.995, 3.833, 6.821], [8.076, 2.392, 7.278], [6.417, 0.574, 9.5], [4.866, 7.449, 14.802], [9.087, 5.544, 6.155], [9.08, 1.318, 10.843], [3.85, 4.76, 8.521], [8.631, 6.24, 12.826], [6.906, 3.552, 13.522], [5.365, 7.902, 9.98], [8.05, 7.361, 11.795], [6.465, 2.39, 7.303], [3.745, 7.244, 12.197], [0.426, 6.835, 9.892], [9.943, 9.493, 15.458], [10.473, 8.271, 16.476], [8.311, 4.932, 19.081], [4.754, 0.533, 21.697], [8.246, 1.795, 23.275], [4.66, 4.546, 17.907], [8.53, 7.148, 16.609], [3.283, 3.021, 17.714], [6.492, 2.946, 23.704], [2.98, 4.722, 19.977], [6.415, 8.497, 18.506], [9.992, 4.381, 22.173], [4.72, 7.322, 18.902], [4.753, 5.783, 21.691], [9.999, 0.505, 23.65], [1.242, 0.538, 21.692], [4.748, 7.043, 23.273], [3.002, 6.84, 16.887], [6.53, 4.454, 20.054], [10.001, 8.196, 23.702], [8.249, 8.511, 21.889], [4.75, 8.51, 21.884], [8.569, 3.762, 17.621], [9.723, 0.387, 16.182], [4.746, 1.795, 23.276], [10.288, 1.707, 18.843], [4.855, 5.469, 19.608], [6.394, 9.958, 19.953], [8.526, 4.91, 14.274], [4.774, 9.671, 17.982], [1.243, 1.796, 23.274], [1.577, 7.403, 19.135], [1.243, 3.262, 21.883], [1.245, 7.046, 23.269], [4.845, 1.846, 17.968], [1.389, 9.811, 18.075], [1.15, 5.459, 19.357], [6.502, 0.505, 23.647], [4.746, 3.257, 21.881], [2.995, 5.753, 23.635], [9.998, 9.633, 22.176], [8.241, 5.789, 21.692], [2.994, 4.376, 22.17], [8.243, 3.262, 21.885], [1.237, 5.786, 21.689], [3.079, 9.821, 19.989], [1.468, 4.566, 17.543], [7.078, 6.389, 18.211], [1.638, 5.768, 15.729], [3.036, 9.283, 15.98], [2.996, 8.193, 23.701], [2.788, 1.939, 19.382], [4.639, 0.564, 19.472], [10.057, 4.479, 20.057], [6.496, 5.753, 23.649], [9.745, 6.431, 18.346], [6.496, 8.195, 23.706], [10.398, 8.48, 18.588], [6.501, 9.628, 22.178], [8.254, 0.538, 21.694], [1.231, 0.672, 19.595], [3.046, 8.545, 17.991], [6.494, 4.38, 22.175], [10.011, 5.726, 15.478], [9.993, 2.947, 23.702], [2.996, 0.504, 23.643], [8.247, 7.043, 23.277], [2.995, 2.945, 23.701], [7.339, 5.825, 15.505], [10.123, 9.77, 20.076], [1.248, 8.513, 21.879], [9.992, 5.754, 23.645], [2.999, 9.629, 22.176], [6.529, 9.197, 14.54], [10.149, 2.423, 16.821], [2.639, 0.692, 14.766], [5.166, 2.618, 12.055], [7.085, 0.848, 14.019], [8.427, 8.698, 18.149], [10.06, 0.346, 11.718], [5.261, 6.058, 16.406], [8.701, 0.656, 19.824], [1.892, 7.109, 12.619], [8.252, 2.128, 11.988], [8.615, 8.64, 14.996], [9.08, 2.857, 14.525], [3.673, 4.566, 15.601], [2.203, 7.319, 14.431], [6.565, 8.195, 16.52], [4.836, 9.023, 11.621], [2.055, 2.08, 16.399]]}, "structure_after_r2SCAN": {"cell_angstrom": [10.5, 10.5, 29.0], "elements": "O O Si O O O O Si Si O O Si O O O Si O O Si Si Si O O Si O O O Si O O Si Si O O O O O Si Si O O O Si Si O O Si O O Si O O O O O O O O O Si O Si Si O O O O Si Si O O Si O Hf O Hf O Hf Hf O O Hf Hf O O O O Hf O O O O O O O Hf O Hf O Hf O Hf O O Hf O O Hf O O O Hf O Hf O O O O O Hf O O O Hf O O O O Hf Hf O Hf Hf Hf O O O Hf O O O O O Hf Y Y Y Y O O O Y Li Li O O O O O O Y O", "tags": "011101000101001110010010000011001100010010101110111010100001101011110111112211121121222211222112111112122111222222221111121112121221121222211222111111111111111111", "positions_angstrom": [[2.293, 9.936, 7.27], [8.06, 0.513, 9.905], [3.758, 8.359, 14.659], [2.744, 5.347, 10.87], [10.026, 10.475, 7.475], [4.374, 4.781, 12.898], [7.614, 9.796, 6.166], [3.198, 8.731, 6.675], [0.568, 2.601, 8.743], [6.888, 8.461, 12.373], [9.346, 1.275, 5.378], [0.978, 10.173, 12.369], [1.461, 1.271, 8.751], [9.196, 4.045, 5.51], [5.623, 0.584, 10.868], [6.1, 6.638, 9.784], [4.407, 9.638, 13.715], [6.15, 9.936, 8.322], [1.002, 10.329, 8.169], [8.023, 2.365, 13.57], [3.392, 6.002, 7.552], [3.493, 7.612, 7.828], [0.719, 10.142, 14.013], [0.441, 7.893, 5.875], [5.853, 1.203, 6.36], [0.282, 7.858, 7.517], [1.754, 5.787, 7.618], [6.083, 5.442, 6.817], [7.578, 6.676, 10.408], [2.485, 0.202, 12.263], [0.398, 6.431, 8.327], [9.341, 2.633, 6.299], [5.368, 5.499, 10.747], [3.847, 3.007, 10.526], [2.081, 8.043, 5.603], [0.166, 2.857, 7.201], [4.703, 9.292, 6.194], [2.998, 4.129, 9.793], [6.062, 10.117, 6.705], [10.09, 9.16, 5.294], [3.922, 2.481, 13.655], [6.029, 2.026, 8.821], [3.596, 4.011, 14.131], [9.2, 10.286, 6.07], [0.799, 9.408, 9.49], [1.49, 3.771, 9.325], [0.138, 8.326, 10.474], [9.614, 5.577, 7.731], [9.134, 8.52, 10.962], [4.073, 5.832, 11.676], [9.834, 2.391, 9.778], [6.267, 6.156, 8.26], [2.084, 4.611, 14.261], [4.55, 5.86, 6.35], [0.969, 8.579, 11.868], [10.116, 6.56, 5.363], [7.469, 5.895, 6.044], [5.995, 3.833, 6.821], [8.076, 2.392, 7.278], [6.479, 0.577, 9.49], [5.093, 7.484, 14.655], [9.087, 5.544, 6.155], [9.143, 1.344, 10.804], [3.85, 4.76, 8.521], [8.722, 6.461, 12.715], [7.098, 3.733, 13.418], [5.305, 7.994, 9.96], [8.043, 7.535, 11.694], [6.465, 2.39, 7.303], [3.743, 7.305, 12.13], [0.386, 6.817, 9.888], [10.224, 9.764, 15.308], [10.808, 8.518, 16.259], [8.8, 5.179, 18.928], [5.273, 0.759, 21.526], [8.765, 2.021, 23.105], [5.063, 4.713, 17.828], [8.851, 7.38, 16.415], [3.841, 3.132, 17.403], [7.011, 3.172, 23.534], [3.491, 4.977, 19.859], [6.775, 8.694, 18.32], [10.511, 4.607, 22.002], [5.058, 7.53, 18.738], [5.272, 6.009, 21.52], [10.518, 0.731, 23.479], [1.762, 0.764, 21.521], [5.267, 7.269, 23.102], [3.3, 6.965, 16.757], [7.05, 4.631, 19.9], [10.52, 8.422, 23.532], [8.768, 8.737, 21.719], [5.27, 8.736, 21.713], [9.042, 4.014, 17.466], [10.085, 0.641, 16.074], [5.266, 2.021, 23.105], [10.784, 1.938, 18.718], [5.405, 5.694, 19.45], [6.838, 10.154, 19.758], [8.715, 5.076, 14.126], [5.164, 9.872, 17.79], [1.762, 2.022, 23.104], [1.914, 7.607, 18.966], [1.762, 3.488, 21.712], [1.764, 7.272, 23.099], [5.378, 1.991, 17.691], [1.798, 10.003, 17.909], [1.705, 5.647, 19.222], [7.022, 0.731, 23.476], [5.265, 3.483, 21.71], [3.514, 5.979, 23.464], [10.518, 9.859, 22.005], [8.761, 6.015, 21.522], [3.513, 4.602, 22.0], [8.762, 3.488, 21.714], [1.756, 6.012, 21.519], [3.544, 10.025, 19.817], [1.807, 4.711, 17.375], [7.389, 6.601, 18.18], [1.783, 6.007, 15.684], [3.363, 9.414, 15.871], [3.515, 8.419, 23.53], [3.299, 2.107, 19.119], [5.107, 0.77, 19.268], [10.563, 4.755, 19.881], [7.016, 5.979, 23.478], [10.081, 6.688, 18.077], [7.015, 8.421, 23.535], [10.764, 8.713, 18.379], [7.021, 9.854, 22.008], [8.773, 0.764, 21.523], [1.729, 0.866, 19.426], [3.437, 8.713, 17.867], [7.014, 4.606, 22.004], [10.248, 5.974, 15.258], [10.513, 3.173, 23.532], [3.515, 0.73, 23.472], [8.767, 7.269, 23.106], [3.514, 3.171, 23.53], [7.634, 5.959, 15.436], [10.59, 9.98, 19.898], [1.767, 8.739, 21.708], [10.512, 5.98, 23.474], [3.518, 9.855, 22.005], [6.722, 9.374, 14.378], [10.616, 2.665, 16.723], [2.859, 0.724, 14.557], [5.365, 2.737, 11.914], [7.238, 1.051, 14.048], [8.78, 8.916, 17.927], [10.286, 0.478, 11.605], [5.583, 6.167, 16.266], [9.216, 0.919, 19.658], [1.924, 7.127, 12.609], [8.308, 2.144, 11.932], [8.894, 8.937, 14.833], [9.31, 3.049, 14.36], [4.286, 4.383, 15.529], [2.388, 7.508, 14.359], [6.872, 8.314, 16.336], [4.563, 9.222, 11.504], [2.49, 2.17, 16.17]]}, "run_times": ["melt and quench of 2 cells with the learned potential PET-MAD, 64 runs (162 atoms): 1,920 to 5,790 s each on 4 vCPUs (AMD EPYC, Intel Xeon).", "r²SCAN relaxation, 128 runs (162 atoms): 92 to 1,271 s each on 16 vCPUs (AMD EPYC, Intel Xeon).", "HSE06 single point, 4 runs (162 atoms): 438 to 804 s each on 16 vCPUs (AMD EPYC, Intel Xeon)."]}